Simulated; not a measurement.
{"material": "amorphous Si₀.₈La₀.₂O₁.₃₈N₀.₃₅ on GaN", "family": "amorphous insulators on GaN and silicon carbide", "design": {"channel": "GaN", "host": "Si", "guest": "La", "share": 0.2, "nitrogen": 0.2}, "what": "one periodic stack of amorphous Si₀.₈La₀.₂O₁.₃₈N₀.₃₅ and GaN(0001), with two interfaces", "formula": "Ga120La9H18N137O69Si36", "method": "Quenched from the melt with the learned potential PET-MAD, and partly relaxed in r²SCAN with the channel's inner planes held. The barriers use this stack's line-up, HSE06 edges for the channel, and dielectric-dependent PBE0 edges for the vibrating glass. The channel is two mirrored halves, whose backs are capped with hydrogen and face each other across a gap.", "check_against_measurements": {"summary": "Barriers for holes were compared with 18 photoemission values from three groups, mostly of simple oxides on GaN. A change of insulator within one group's values was 0.63 eV off, against 1.03 eV for predicting no change, but among the metal oxides alone it was hardly better than predicting no change. Barriers for electrons failed the same check (1.6 eV off, no better than no change), and oxynitrides, the interface's own dipole and the other properties are unchecked.", "properties": {"barrier for holes": {"bar": "missed, with an error in a change of 0.63 eV, where 0.5 was allowed and predicting no change gives 1.03", "least_change_taken_as_resolved": "0.65 eV"}}, "failed": {"barrier for electrons": "an error in a change of 1.63 eV, against a bar of 0.50 and 1.60 for predicting no change"}}, "known_limit": "Against 12 measured cases on GaN and SiC, ten of this method's conduction edges were within about 0.8 eV, as often high as low. MgO's was about 3 eV too low, and that of an oxide of Al and Ti 1.5 eV too high. So a change in the barrier for electrons between insulators was no better than predicting none.", "caveats": ["By our own rule, a cell is partly crystallised if its cations' strongest Bragg peak is over half a perfect crystal's. Glassy ones have 0.15 to 0.4 of it, and some lie between.", "The hybrid's gaps of these glasses can miss those of real films by about 2 eV either way. Silica's is 9.9 eV against a measured 8.9 (Afanas'ev and Stesmans, 2000), and MgO's barriers on GaN are 2.3 eV for holes and 0.1 for electrons, against a measured 1.2 and 2.8 (Supardan and colleagues, 2019)."], "against_photoemission": "This very pair wasn't compared. In the check's SiO₂ on GaN, the barrier for holes is within 0.1 eV of the median of 2 series of measurements (whose values span 1.2 eV). Nitrogen moves the valence edge, and this design may miss by another amount.", "quench_ps": 13.8, "partly_crystallised": false, "strongest_bragg_peak_of_the_cations": 0.18, "barriers_ev": {"electrons": 3.127, "holes": 0.259}, "r2scan_gap_at_one_k_point_ev": 1.411, "largest_force_left_ev_angstrom": 0.052, "structure_from_learned_potential": {"lattice_angstrom": [[9.567, 5.524, 0.0], [-9.567, 5.524, 0.0], [0.0, 0.0, 47.548]], "sites_fractional": [["Ga", 0.9985, 0.4999, 0.5841], ["Ga", 0.1621, 0.8377, 0.5893], ["Ga", 0.9971, 0.9987, 0.5885], ["Ga", 0.1684, 0.3261, 0.5946], ["Ga", 0.327, 0.6691, 0.5961], ["Ga", 0.336, 0.1687, 0.5883], ["Ga", 0.5014, 0.4988, 0.5903], ["Ga", 0.6646, 0.8331, 0.5834], ["Ga", 0.5018, 0.0028, 0.5893], ["Ga", 0.6623, 0.3328, 0.5893], ["Ga", 0.833, 0.6685, 0.5883], ["Ga", 0.829, 0.1672, 0.5933], ["N", 0.1668, 0.6686, 0.5778], ["N", 0.3343, 0.9998, 0.5765], ["N", 0.1653, 0.1666, 0.5766], ["N", 0.3297, 0.5018, 0.5809], ["N", 0.4924, 0.827, 0.5776], ["N", 0.5005, 0.3362, 0.5748], ["N", 0.6647, 0.6666, 0.5754], ["N", 0.8296, 0.0038, 0.5767], ["N", 0.6694, 0.1697, 0.5763], ["N", 0.8319, 0.4992, 0.576], ["N", 0.9975, 0.834, 0.5738], ["N", 0.003, 0.3324, 0.5792], ["Ga", 0.1687, 0.6686, 0.5355], ["Ga", 0.3335, 0.0003, 0.5354], ["Ga", 0.1668, 0.1673, 0.5356], ["Ga", 0.3323, 0.5003, 0.5375], ["Ga", 0.4969, 0.8318, 0.5354], ["Ga", 0.5002, 0.3339, 0.5347], ["Ga", 0.6663, 0.6652, 0.5344], ["Ga", 0.8344, 0.0021, 0.535], ["Ga", 0.6678, 0.1674, 0.5356], ["Ga", 0.8318, 0.4997, 0.5346], ["Ga", 1.0, 0.8336, 0.5343], ["Ga", 0.0008, 0.3311, 0.536], ["N", 0.0, 0.5, 0.522], ["N", 0.1667, 0.8333, 0.522], ["N", 0.0, 0.0, 0.522], ["N", 0.1667, 0.3333, 0.522], ["N", 0.3333, 0.6667, 0.522], ["N", 0.3333, 0.1667, 0.522], ["N", 0.5, 0.5, 0.522], ["N", 0.6667, 0.8333, 0.522], ["N", 0.5, 0.0, 0.522], ["N", 0.6667, 0.3333, 0.522], ["N", 0.8333, 0.6667, 0.522], ["N", 0.8333, 0.1667, 0.522], ["Ga", 0.0, 0.5, 0.4808], ["Ga", 0.1667, 0.8333, 0.4808], ["Ga", 0.0, 0.0, 0.4808], ["Ga", 0.1667, 0.3333, 0.4808], ["Ga", 0.3333, 0.6667, 0.4808], ["Ga", 0.3333, 0.1667, 0.4808], ["Ga", 0.5, 0.5, 0.4808], ["Ga", 0.6667, 0.8333, 0.4808], ["Ga", 0.5, 0.0, 0.4808], ["Ga", 0.6667, 0.3333, 0.4808], ["Ga", 0.8333, 0.6667, 0.4808], ["Ga", 0.8333, 0.1667, 0.4808], ["N", 0.1667, 0.6667, 0.4674], ["N", 0.3333, 1.0, 0.4674], ["N", 0.1667, 0.1667, 0.4674], ["N", 0.3333, 0.5, 0.4674], ["N", 0.5, 0.8333, 0.4674], ["N", 0.5, 0.3333, 0.4674], ["N", 0.6667, 0.6667, 0.4674], ["N", 0.8333, 1.0, 0.4674], ["N", 0.6667, 0.1667, 0.4674], ["N", 0.8333, 0.5, 0.4674], ["N", 0.0, 0.8333, 0.4674], ["N", 1.0, 0.3333, 0.4674], ["Ga", 0.1667, 0.6667, 0.4262], ["Ga", 0.3333, 1.0, 0.4262], ["Ga", 0.1667, 0.1667, 0.4262], ["Ga", 0.3333, 0.5, 0.4262], ["Ga", 0.5, 0.8333, 0.4262], ["Ga", 0.5, 0.3333, 0.4262], ["Ga", 0.6667, 0.6667, 0.4262], ["Ga", 0.8333, 1.0, 0.4262], ["Ga", 0.6667, 0.1667, 0.4262], ["Ga", 0.8333, 0.5, 0.4262], ["Ga", 0.0, 0.8333, 0.4262], ["Ga", 1.0, 0.3333, 0.4262], ["N", 0.0, 0.5, 0.4128], ["N", 0.1667, 0.8333, 0.4128], ["N", 0.0, 0.0, 0.4128], ["N", 0.1667, 0.3333, 0.4128], ["N", 0.3333, 0.6667, 0.4128], ["N", 0.3333, 0.1667, 0.4128], ["N", 0.5, 0.5, 0.4128], ["N", 0.6667, 0.8333, 0.4128], ["N", 0.5, 0.0, 0.4128], ["N", 0.6667, 0.3333, 0.4128], ["N", 0.8333, 0.6667, 0.4128], ["N", 0.8333, 0.1667, 0.4128], ["Ga", 0.0, 0.5, 0.3716], ["Ga", 0.1667, 0.8333, 0.3716], ["Ga", 0.0, 0.0, 0.3716], ["Ga", 0.1667, 0.3333, 0.3716], ["Ga", 0.3333, 0.6667, 0.3716], ["Ga", 0.3333, 0.1667, 0.3716], ["Ga", 0.5, 0.5, 0.3716], ["Ga", 0.6667, 0.8333, 0.3716], ["Ga", 0.5, 0.0, 0.3716], ["Ga", 0.6667, 0.3333, 0.3716], ["Ga", 0.8333, 0.6667, 0.3716], ["Ga", 0.8333, 0.1667, 0.3716], ["N", 0.1667, 0.6667, 0.3581], ["N", 0.3333, 1.0, 0.3581], ["N", 0.1667, 0.1667, 0.3581], ["N", 0.3333, 0.5, 0.3581], ["N", 0.5, 0.8333, 0.3581], ["N", 0.5, 0.3333, 0.3581], ["N", 0.6667, 0.6667, 0.3581], ["N", 0.8333, 1.0, 0.3581], ["N", 0.6667, 0.1667, 0.3581], ["N", 0.8333, 0.5, 0.3581], ["N", 0.0, 0.8333, 0.3581], ["N", 1.0, 0.3333, 0.3581], ["H", 0.3333, 1.0, 0.3367], ["H", 0.1667, 0.1667, 0.3367], ["H", 0.3333, 0.5, 0.3367], ["H", 0.5, 0.8333, 0.3367], ["H", 0.6667, 0.6667, 0.3367], ["H", 0.6667, 0.1667, 0.3367], ["H", 0.8333, 0.5, 0.3367], ["H", 0.0, 0.8333, 0.3367], ["H", 1.0, 0.3333, 0.3367], ["Ga", 0.9998, 0.5049, 0.0021], ["Ga", 0.1696, 0.8332, 0.0003], ["Ga", 0.0038, 0.0006, 0.0058], ["Ga", 0.1656, 0.3293, 0.0012], ["Ga", 0.3318, 0.6624, 0.0006], ["Ga", 0.3358, 0.1631, 0.0016], ["Ga", 0.4975, 0.4971, 0.9979], ["Ga", 0.6683, 0.8309, 0.999], ["Ga", 0.4976, 0.9944, 0.9986], ["Ga", 0.6653, 0.3332, 0.0011], ["Ga", 0.835, 0.6705, 0.999], ["Ga", 0.8355, 0.1683, 0.0001], ["N", 0.1682, 0.6664, 0.0149], ["N", 0.3355, 0.9965, 0.0141], ["N", 0.1702, 0.1644, 0.015], ["N", 0.3324, 0.4966, 0.013], ["N", 0.5035, 0.8311, 0.013], ["N", 0.5002, 0.3339, 0.0144], ["N", 0.6653, 0.6643, 0.0124], ["N", 0.8346, 0.0, 0.0131], ["N", 0.6655, 0.1631, 0.0119], ["N", 0.8295, 0.5015, 0.0139], ["N", 0.0037, 0.8342, 0.0146], ["N", 0.9995, 0.3356, 0.0136], ["Ga", 0.1673, 0.6668, 0.0552], ["Ga", 0.3337, 0.9991, 0.0548], ["Ga", 0.1684, 0.1673, 0.0559], ["Ga", 0.3341, 0.5, 0.0544], ["Ga", 0.5006, 0.8332, 0.0542], ["Ga", 0.5004, 0.3343, 0.0548], ["Ga", 0.6662, 0.6657, 0.0539], ["Ga", 0.8321, 0.9997, 0.0551], ["Ga", 0.6658, 0.1658, 0.0541], ["Ga", 0.8324, 0.5004, 0.0548], ["Ga", 0.0007, 0.8321, 0.0555], ["Ga", 0.0001, 0.334, 0.0548], ["N", 0.0, 0.5, 0.0681], ["N", 0.1667, 0.8333, 0.0681], ["N", 0.0, 0.0, 0.0681], ["N", 0.1667, 0.3333, 0.0681], ["N", 0.3333, 0.6667, 0.0681], ["N", 0.3333, 0.1667, 0.0681], ["N", 0.5, 0.5, 0.0681], ["N", 0.6667, 0.8333, 0.0681], ["N", 0.5, 0.0, 0.0681], ["N", 0.6667, 0.3333, 0.0681], ["N", 0.8333, 0.6667, 0.0681], ["N", 0.8333, 0.1667, 0.0681], ["Ga", 0.0, 0.5, 0.1092], ["Ga", 0.1667, 0.8333, 0.1092], ["Ga", 0.0, 0.0, 0.1092], ["Ga", 0.1667, 0.3333, 0.1092], ["Ga", 0.3333, 0.6667, 0.1092], ["Ga", 0.3333, 0.1667, 0.1092], ["Ga", 0.5, 0.5, 0.1092], ["Ga", 0.6667, 0.8333, 0.1092], ["Ga", 0.5, 0.0, 0.1092], ["Ga", 0.6667, 0.3333, 0.1092], ["Ga", 0.8333, 0.6667, 0.1092], ["Ga", 0.8333, 0.1667, 0.1092], ["N", 0.1667, 0.6667, 0.1227], ["N", 0.3333, 1.0, 0.1227], ["N", 0.1667, 0.1667, 0.1227], ["N", 0.3333, 0.5, 0.1227], ["N", 0.5, 0.8333, 0.1227], ["N", 0.5, 0.3333, 0.1227], ["N", 0.6667, 0.6667, 0.1227], ["N", 0.8333, 1.0, 0.1227], ["N", 0.6667, 0.1667, 0.1227], ["N", 0.8333, 0.5, 0.1227], ["N", 0.0, 0.8333, 0.1227], ["N", 1.0, 0.3333, 0.1227], ["Ga", 0.1667, 0.6667, 0.1639], ["Ga", 0.3333, 1.0, 0.1639], ["Ga", 0.1667, 0.1667, 0.1639], ["Ga", 0.3333, 0.5, 0.1639], ["Ga", 0.5, 0.8333, 0.1639], ["Ga", 0.5, 0.3333, 0.1639], ["Ga", 0.6667, 0.6667, 0.1639], ["Ga", 0.8333, 1.0, 0.1639], ["Ga", 0.6667, 0.1667, 0.1639], ["Ga", 0.8333, 0.5, 0.1639], ["Ga", 0.0, 0.8333, 0.1639], ["Ga", 1.0, 0.3333, 0.1639], ["N", 0.0, 0.5, 0.1773], ["N", 0.1667, 0.8333, 0.1773], ["N", 0.0, 0.0, 0.1773], ["N", 0.1667, 0.3333, 0.1773], ["N", 0.3333, 0.6667, 0.1773], ["N", 0.3333, 0.1667, 0.1773], ["N", 0.5, 0.5, 0.1773], ["N", 0.6667, 0.8333, 0.1773], ["N", 0.5, 0.0, 0.1773], ["N", 0.6667, 0.3333, 0.1773], ["N", 0.8333, 0.6667, 0.1773], ["N", 0.8333, 0.1667, 0.1773], ["Ga", 0.0, 0.5, 0.2185], ["Ga", 0.1667, 0.8333, 0.2185], ["Ga", 0.0, 0.0, 0.2185], ["Ga", 0.1667, 0.3333, 0.2185], ["Ga", 0.3333, 0.6667, 0.2185], ["Ga", 0.3333, 0.1667, 0.2185], ["Ga", 0.5, 0.5, 0.2185], ["Ga", 0.6667, 0.8333, 0.2185], ["Ga", 0.5, 0.0, 0.2185], ["Ga", 0.6667, 0.3333, 0.2185], ["Ga", 0.8333, 0.6667, 0.2185], ["Ga", 0.8333, 0.1667, 0.2185], ["N", 0.1667, 0.6667, 0.232], ["N", 0.3333, 1.0, 0.232], ["N", 0.1667, 0.1667, 0.232], ["N", 0.3333, 0.5, 0.232], ["N", 0.5, 0.8333, 0.232], ["N", 0.5, 0.3333, 0.232], ["N", 0.6667, 0.6667, 0.232], ["N", 0.8333, 1.0, 0.232], ["N", 0.6667, 0.1667, 0.232], ["N", 0.8333, 0.5, 0.232], ["N", 0.0, 0.8333, 0.232], ["N", 1.0, 0.3333, 0.232], ["H", 0.3333, 1.0, 0.2534], ["H", 0.1667, 0.1667, 0.2534], ["H", 0.3333, 0.5, 0.2534], ["H", 0.5, 0.8333, 0.2534], ["H", 0.6667, 0.6667, 0.2534], ["H", 0.6667, 0.1667, 0.2534], ["H", 0.8333, 0.5, 0.2534], ["H", 0.0, 0.8333, 0.2534], ["H", 1.0, 0.3333, 0.2534], ["O", 0.0038, 0.2993, 0.7609], ["O", 0.9323, 0.2385, 0.8154], ["O", 0.7107, 0.2374, 0.7922], ["Si", 0.0092, 0.3634, 0.7922], ["O", 0.8449, 0.3538, 0.881], ["Si", 0.1597, 0.4126, 0.9056], ["O", 0.9596, 0.7186, 0.7761], ["O", 0.1127, 0.7013, 0.818], ["Si", 0.0346, 0.7531, 0.6903], ["O", 0.3826, 0.7829, 0.8188], ["Si", 0.6456, 0.0721, 0.7813], ["O", 0.4782, 0.3269, 0.9173], ["N", 0.2938, 0.0739, 0.7649], ["O", 0.4661, 0.7623, 0.878], ["O", 0.7313, 0.1063, 0.8539], ["O", 0.1336, 0.2693, 0.9652], ["O", 0.2117, 0.0993, 0.6693], ["Si", 0.4923, 0.3043, 0.9516], ["N", 0.6555, 0.0485, 0.7472], ["Si", 0.1412, 0.2984, 0.7469], ["Si", 0.892, 0.8187, 0.7817], ["Si", 0.2694, 0.8207, 0.8299], ["Si", 0.8213, 0.0905, 0.829], ["Si", 0.3643, 0.0663, 0.7953], ["O", 0.3169, 0.6827, 0.6916], ["O", 0.6718, 0.122, 0.9062], ["N", 0.5763, 0.2393, 0.8667], ["O", 0.4468, 0.2301, 0.8087], ["La", 0.1912, 0.4404, 0.6806], ["Si", 0.6408, 0.7101, 0.7424], ["O", 0.3628, 0.1997, 0.6256], ["Si", 0.7098, 0.6703, 0.8908], ["O", 0.7339, 0.3983, 0.727], ["O", 0.8498, 0.6881, 0.6257], ["N", 0.6637, 0.178, 0.6705], ["Si", 0.6649, 0.4131, 0.8598], ["N", 0.1726, 0.8108, 0.9606], ["O", 0.8558, 0.1756, 0.9609], ["O", 0.1835, 0.2961, 0.6343], ["O", 0.9741, 0.8213, 0.8574], ["O", 0.9918, 0.638, 0.9169], ["Si", 0.2802, 0.2345, 0.6483], ["O", 0.5408, 0.5173, 0.6271], ["O", 0.3244, 0.6707, 0.962], ["O", 0.4682, 0.9438, 0.9602], ["N", 0.8872, 0.7297, 0.9606], ["O", 0.2938, 0.6771, 0.6358], ["Si", 0.2823, 0.0172, 0.6857], ["Si", 0.3177, 0.8069, 0.9504], ["O", 0.8036, 0.909, 0.6853], ["O", 0.5723, 0.8968, 0.6714], ["N", 0.0154, 0.2761, 0.9168], ["O", 0.4068, 0.1352, 0.7034], ["O", 0.1068, 0.6778, 0.6728], ["Si", 0.2602, 0.3621, 0.8069], ["O", 0.7041, 0.0004, 0.8044], ["O", 0.3665, 0.1623, 0.9639], ["O", 0.949, 0.2418, 0.685], ["Si", 0.0568, 0.6536, 0.7852], ["O", 0.5475, 0.0016, 0.6252], ["O", 0.6524, 0.3388, 0.6268], ["Si", 0.1538, 0.0899, 0.7621], ["La", 0.6006, 0.8965, 0.9158], ["O", 0.5283, 0.7005, 0.7653], ["La", 0.3829, 0.7734, 0.7399], ["N", 0.4277, 0.4736, 0.7998], ["O", 0.806, 0.8064, 0.9122], ["O", 0.9745, 0.534, 0.9646], ["O", 0.5966, 0.7856, 0.7175], ["Si", 0.2754, 0.7523, 0.6645], ["O", 0.8004, 0.8167, 0.7534], ["N", 0.663, 0.462, 0.6767], ["O", 0.1663, 0.8874, 0.7059], ["Si", 0.8423, 0.2374, 0.6609], ["Si", 0.3082, 0.7161, 0.8862], ["La", 0.9843, 0.616, 0.8679], ["Si", 0.8569, 0.8414, 0.8423], ["O", 0.2463, 0.791, 0.8647], ["N", 0.1763, 0.5499, 0.8894], ["O", 0.1839, 0.6907, 0.7644], ["O", 0.3397, 0.8085, 0.9162], ["O", 0.2322, 0.2677, 0.8344], ["N", 0.9449, 0.4751, 0.79], ["Si", 0.5366, 0.0127, 0.6584], ["Si", 0.7036, 0.3505, 0.6582], ["O", 0.7089, 0.7591, 0.8628], ["O", 0.9058, 0.6475, 0.7098], ["O", 0.5598, 0.6088, 0.9082], ["N", 0.7424, 0.5426, 0.8837], ["O", 0.2289, 0.436, 0.7284], ["Si", 0.6406, 0.8083, 0.6834], ["Si", 0.997, 0.182, 0.9464], ["O", 0.8602, 0.1808, 0.631], ["O", 0.0218, 0.98, 0.7813], ["O", 0.5689, 0.6493, 0.6725], ["O", 0.9754, 0.8243, 0.6697], ["La", 0.3342, 0.1604, 0.8567], ["N", 0.7925, 0.7748, 0.8104], ["Si", 0.5232, 0.4023, 0.8077], ["O", 0.6462, 0.5802, 0.7276], ["La", 0.5406, 0.7131, 0.8175], ["O", 0.9618, 0.0139, 0.9473], ["O", 0.7028, 0.8344, 0.9597], ["O", 0.9784, 0.9701, 0.6259], ["La", 0.5483, 0.1991, 0.738], ["O", 0.7856, 0.4423, 0.8343], ["O", 0.552, 0.4392, 0.8417], ["Si", 0.0106, 0.6859, 0.949], ["Si", 0.7026, 0.2029, 0.8756], ["O", 0.1702, 0.4433, 0.8035], ["O", 0.6438, 0.3219, 0.9612], ["O", 0.3014, 0.4139, 0.9131], ["Si", 0.7406, 0.5252, 0.7102], ["O", 0.3817, 0.3763, 0.6689], ["N", 0.2888, 0.9796, 0.8251], ["O", 0.893, 0.0069, 0.8419], ["O", 0.6645, 0.446, 0.789], ["La", 0.8389, 0.3579, 0.9291], ["Si", 0.9837, 0.8335, 0.6361], ["Si", 0.8441, 0.8423, 0.9455], ["O", 0.873, 0.4016, 0.6587], ["N", 0.3595, 0.9344, 0.6675], ["La", 0.852, 0.0578, 0.7209], ["O", 0.1303, 0.8421, 0.6264], ["Si", 0.7764, 0.4009, 0.8008], ["Si", 0.4571, 0.4644, 0.9245], ["N", 0.4853, 0.4552, 0.9595], ["Si", 0.5463, 0.5026, 0.6601], ["O", 0.4785, 0.0197, 0.7856], ["O", 0.2018, 0.2598, 0.7774], ["N", 0.0961, 0.1402, 0.7334]]}, "structure_after_r2scan": {"lattice_angstrom": [[9.567, 5.524, 0.0], [-9.567, 5.524, 0.0], [0.0, 0.0, 47.548]], "sites_fractional": [["Ga", 0.9978, 0.5005, 0.5851], ["Ga", 0.1608, 0.8382, 0.5897], ["Ga", 0.9958, 0.9985, 0.5886], ["Ga", 0.1673, 0.3265, 0.5947], ["Ga", 0.3262, 0.6701, 0.5965], ["Ga", 0.3345, 0.1687, 0.5885], ["Ga", 0.5003, 0.4988, 0.5907], ["Ga", 0.6642, 0.8337, 0.5844], ["Ga", 0.5009, 0.0034, 0.5895], ["Ga", 0.6611, 0.3328, 0.5898], ["Ga", 0.8321, 0.6685, 0.5884], ["Ga", 0.8283, 0.1674, 0.5933], ["N", 0.1658, 0.6694, 0.5779], ["N", 0.3335, 0.0002, 0.5765], ["N", 0.1641, 0.1667, 0.5765], ["N", 0.329, 0.5023, 0.5807], ["N", 0.4923, 0.8277, 0.5776], ["N", 0.4995, 0.3364, 0.5749], ["N", 0.664, 0.6672, 0.5756], ["N", 0.8288, 0.0042, 0.5765], ["N", 0.6685, 0.1702, 0.5763], ["N", 0.831, 0.499, 0.5761], ["N", 0.9966, 0.8342, 0.5736], ["N", 0.0026, 0.3333, 0.579], ["Ga", 0.1685, 0.6686, 0.5359], ["Ga", 0.3334, 0.0004, 0.5357], ["Ga", 0.1667, 0.1673, 0.5358], ["Ga", 0.332, 0.5005, 0.5379], ["Ga", 0.4969, 0.8318, 0.5358], ["Ga", 0.5002, 0.334, 0.535], ["Ga", 0.6662, 0.6655, 0.5348], ["Ga", 0.8339, 0.0019, 0.5353], ["Ga", 0.6677, 0.1676, 0.5359], ["Ga", 0.8319, 0.4996, 0.535], ["Ga", 1.0, 0.8337, 0.5344], ["Ga", 0.001, 0.3315, 0.5364], ["N", 0.0, 0.5, 0.522], ["N", 0.1667, 0.8333, 0.522], ["N", 0.0, 0.0, 0.522], ["N", 0.1667, 0.3333, 0.522], ["N", 0.3333, 0.6667, 0.522], ["N", 0.3333, 0.1667, 0.522], ["N", 0.5, 0.5, 0.522], ["N", 0.6667, 0.8333, 0.522], ["N", 0.5, 0.0, 0.522], ["N", 0.6667, 0.3333, 0.522], ["N", 0.8333, 0.6667, 0.522], ["N", 0.8333, 0.1667, 0.522], ["Ga", 0.0, 0.5, 0.4808], ["Ga", 0.1667, 0.8333, 0.4808], ["Ga", 0.0, 0.0, 0.4808], ["Ga", 0.1667, 0.3333, 0.4808], ["Ga", 0.3333, 0.6667, 0.4808], ["Ga", 0.3333, 0.1667, 0.4808], ["Ga", 0.5, 0.5, 0.4808], ["Ga", 0.6667, 0.8333, 0.4808], ["Ga", 0.5, 0.0, 0.4808], ["Ga", 0.6667, 0.3333, 0.4808], ["Ga", 0.8333, 0.6667, 0.4808], ["Ga", 0.8333, 0.1667, 0.4808], ["N", 0.1667, 0.6667, 0.4674], ["N", 0.3333, 1.0, 0.4674], ["N", 0.1667, 0.1667, 0.4674], ["N", 0.3333, 0.5, 0.4674], ["N", 0.5, 0.8333, 0.4674], ["N", 0.5, 0.3333, 0.4674], ["N", 0.6667, 0.6667, 0.4674], ["N", 0.8333, 1.0, 0.4674], ["N", 0.6667, 0.1667, 0.4674], ["N", 0.8333, 0.5, 0.4674], ["N", 0.0, 0.8333, 0.4674], ["N", 1.0, 0.3333, 0.4674], ["Ga", 0.1667, 0.6667, 0.4262], ["Ga", 0.3333, 1.0, 0.4262], ["Ga", 0.1667, 0.1667, 0.4262], ["Ga", 0.3333, 0.5, 0.4262], ["Ga", 0.5, 0.8333, 0.4262], ["Ga", 0.5, 0.3333, 0.4262], ["Ga", 0.6667, 0.6667, 0.4262], ["Ga", 0.8333, 1.0, 0.4262], ["Ga", 0.6667, 0.1667, 0.4262], ["Ga", 0.8333, 0.5, 0.4262], ["Ga", 0.0, 0.8333, 0.4262], ["Ga", 1.0, 0.3333, 0.4262], ["N", 0.0, 0.5, 0.4128], ["N", 0.1667, 0.8333, 0.4128], ["N", 0.0, 0.0, 0.4128], ["N", 0.1667, 0.3333, 0.4128], ["N", 0.3333, 0.6667, 0.4128], ["N", 0.3333, 0.1667, 0.4128], ["N", 0.5, 0.5, 0.4128], ["N", 0.6667, 0.8333, 0.4128], ["N", 0.5, 0.0, 0.4128], ["N", 0.6667, 0.3333, 0.4128], ["N", 0.8333, 0.6667, 0.4128], ["N", 0.8333, 0.1667, 0.4128], ["Ga", 0.0, 0.5, 0.3716], ["Ga", 0.1667, 0.8333, 0.3716], ["Ga", 0.0, 0.0, 0.3716], ["Ga", 0.1667, 0.3333, 0.3716], ["Ga", 0.3333, 0.6667, 0.3716], ["Ga", 0.3333, 0.1667, 0.3716], ["Ga", 0.5, 0.5, 0.3716], ["Ga", 0.6667, 0.8333, 0.3716], ["Ga", 0.5, 0.0, 0.3716], ["Ga", 0.6667, 0.3333, 0.3716], ["Ga", 0.8333, 0.6667, 0.3716], ["Ga", 0.8333, 0.1667, 0.3716], ["N", 0.1667, 0.6667, 0.3581], ["N", 0.3333, 1.0, 0.3581], ["N", 0.1667, 0.1667, 0.3581], ["N", 0.3333, 0.5, 0.3581], ["N", 0.5, 0.8333, 0.3581], ["N", 0.5, 0.3333, 0.3581], ["N", 0.6667, 0.6667, 0.3581], ["N", 0.8333, 1.0, 0.3581], ["N", 0.6667, 0.1667, 0.3581], ["N", 0.8333, 0.5, 0.3581], ["N", 0.0, 0.8333, 0.3581], ["N", 1.0, 0.3333, 0.3581], ["H", 0.3333, 1.0, 0.3367], ["H", 0.1667, 0.1667, 0.3367], ["H", 0.3333, 0.5, 0.3367], ["H", 0.5, 0.8333, 0.3367], ["H", 0.6667, 0.6667, 0.3367], ["H", 0.6667, 0.1667, 0.3367], ["H", 0.8333, 0.5, 0.3367], ["H", 0.0, 0.8333, 0.3367], ["H", 1.0, 0.3333, 0.3367], ["Ga", 0.0008, 0.5046, 0.0017], ["Ga", 0.17, 0.8331, 0.9993], ["Ga", 0.0042, 0.0009, 0.0036], ["Ga", 0.1668, 0.3297, 0.0012], ["Ga", 0.3323, 0.6626, 0.0002], ["Ga", 0.3364, 0.1631, 0.001], ["Ga", 0.4987, 0.4975, 0.998], ["Ga", 0.6689, 0.8309, 0.9986], ["Ga", 0.4976, 0.9934, 0.9978], ["Ga", 0.6661, 0.3329, 0.0007], ["Ga", 0.8356, 0.6696, 0.9989], ["Ga", 0.8365, 0.1678, 0.9999], ["N", 0.1688, 0.6669, 0.0147], ["N", 0.336, 0.9963, 0.0137], ["N", 0.1705, 0.1638, 0.0147], ["N", 0.3333, 0.4972, 0.0131], ["N", 0.5043, 0.831, 0.0128], ["N", 0.501, 0.3335, 0.0143], ["N", 0.6668, 0.665, 0.0125], ["N", 0.8354, 0.9998, 0.013], ["N", 0.6659, 0.1625, 0.0117], ["N", 0.8303, 0.501, 0.0139], ["N", 0.0048, 0.8352, 0.0141], ["N", 0.0004, 0.3356, 0.0137], ["Ga", 0.1673, 0.6671, 0.0549], ["Ga", 0.3337, 0.999, 0.0544], ["Ga", 0.168, 0.1666, 0.0554], ["Ga", 0.3341, 0.5002, 0.0542], ["Ga", 0.5008, 0.8333, 0.0539], ["Ga", 0.5003, 0.3341, 0.0546], ["Ga", 0.6664, 0.666, 0.0538], ["Ga", 0.8326, 0.9995, 0.0547], ["Ga", 0.6657, 0.1655, 0.0538], ["Ga", 0.8324, 0.5004, 0.0547], ["Ga", 0.0011, 0.8329, 0.055], ["Ga", 0.0001, 0.3341, 0.0546], ["N", 0.0, 0.5, 0.0681], ["N", 0.1667, 0.8333, 0.0681], ["N", 0.0, 0.0, 0.0681], ["N", 0.1667, 0.3333, 0.0681], ["N", 0.3333, 0.6667, 0.0681], ["N", 0.3333, 0.1667, 0.0681], ["N", 0.5, 0.5, 0.0681], ["N", 0.6667, 0.8333, 0.0681], ["N", 0.5, 0.0, 0.0681], ["N", 0.6667, 0.3333, 0.0681], ["N", 0.8333, 0.6667, 0.0681], ["N", 0.8333, 0.1667, 0.0681], ["Ga", 0.0, 0.5, 0.1092], ["Ga", 0.1667, 0.8333, 0.1092], ["Ga", 0.0, 0.0, 0.1092], ["Ga", 0.1667, 0.3333, 0.1092], ["Ga", 0.3333, 0.6667, 0.1092], ["Ga", 0.3333, 0.1667, 0.1092], ["Ga", 0.5, 0.5, 0.1092], ["Ga", 0.6667, 0.8333, 0.1092], ["Ga", 0.5, 0.0, 0.1092], ["Ga", 0.6667, 0.3333, 0.1092], ["Ga", 0.8333, 0.6667, 0.1092], ["Ga", 0.8333, 0.1667, 0.1092], ["N", 0.1667, 0.6667, 0.1227], ["N", 0.3333, 1.0, 0.1227], ["N", 0.1667, 0.1667, 0.1227], ["N", 0.3333, 0.5, 0.1227], ["N", 0.5, 0.8333, 0.1227], ["N", 0.5, 0.3333, 0.1227], ["N", 0.6667, 0.6667, 0.1227], ["N", 0.8333, 1.0, 0.1227], ["N", 0.6667, 0.1667, 0.1227], ["N", 0.8333, 0.5, 0.1227], ["N", 0.0, 0.8333, 0.1227], ["N", 1.0, 0.3333, 0.1227], ["Ga", 0.1667, 0.6667, 0.1639], ["Ga", 0.3333, 1.0, 0.1639], ["Ga", 0.1667, 0.1667, 0.1639], ["Ga", 0.3333, 0.5, 0.1639], ["Ga", 0.5, 0.8333, 0.1639], ["Ga", 0.5, 0.3333, 0.1639], ["Ga", 0.6667, 0.6667, 0.1639], ["Ga", 0.8333, 1.0, 0.1639], ["Ga", 0.6667, 0.1667, 0.1639], ["Ga", 0.8333, 0.5, 0.1639], ["Ga", 0.0, 0.8333, 0.1639], ["Ga", 1.0, 0.3333, 0.1639], ["N", 0.0, 0.5, 0.1773], ["N", 0.1667, 0.8333, 0.1773], ["N", 0.0, 0.0, 0.1773], ["N", 0.1667, 0.3333, 0.1773], ["N", 0.3333, 0.6667, 0.1773], ["N", 0.3333, 0.1667, 0.1773], ["N", 0.5, 0.5, 0.1773], ["N", 0.6667, 0.8333, 0.1773], ["N", 0.5, 0.0, 0.1773], ["N", 0.6667, 0.3333, 0.1773], ["N", 0.8333, 0.6667, 0.1773], ["N", 0.8333, 0.1667, 0.1773], ["Ga", 0.0, 0.5, 0.2185], ["Ga", 0.1667, 0.8333, 0.2185], ["Ga", 0.0, 0.0, 0.2185], ["Ga", 0.1667, 0.3333, 0.2185], ["Ga", 0.3333, 0.6667, 0.2185], ["Ga", 0.3333, 0.1667, 0.2185], ["Ga", 0.5, 0.5, 0.2185], ["Ga", 0.6667, 0.8333, 0.2185], ["Ga", 0.5, 0.0, 0.2185], ["Ga", 0.6667, 0.3333, 0.2185], ["Ga", 0.8333, 0.6667, 0.2185], ["Ga", 0.8333, 0.1667, 0.2185], ["N", 0.1667, 0.6667, 0.232], ["N", 0.3333, 1.0, 0.232], ["N", 0.1667, 0.1667, 0.232], ["N", 0.3333, 0.5, 0.232], ["N", 0.5, 0.8333, 0.232], ["N", 0.5, 0.3333, 0.232], ["N", 0.6667, 0.6667, 0.232], ["N", 0.8333, 1.0, 0.232], ["N", 0.6667, 0.1667, 0.232], ["N", 0.8333, 0.5, 0.232], ["N", 0.0, 0.8333, 0.232], ["N", 1.0, 0.3333, 0.232], ["H", 0.3333, 1.0, 0.2534], ["H", 0.1667, 0.1667, 0.2534], ["H", 0.3333, 0.5, 0.2534], ["H", 0.5, 0.8333, 0.2534], ["H", 0.6667, 0.6667, 0.2534], ["H", 0.6667, 0.1667, 0.2534], ["H", 0.8333, 0.5, 0.2534], ["H", 0.0, 0.8333, 0.2534], ["H", 1.0, 0.3333, 0.2534], ["O", 0.9963, 0.2911, 0.7615], ["O", 0.9241, 0.2379, 0.8163], ["O", 0.7046, 0.2339, 0.7912], ["Si", 0.003, 0.3592, 0.7925], ["O", 0.8421, 0.3448, 0.8807], ["Si", 0.1602, 0.4083, 0.9053], ["O", 0.952, 0.7132, 0.776], ["O", 0.1073, 0.6976, 0.8177], ["Si", 0.0317, 0.756, 0.6905], ["O", 0.3768, 0.7769, 0.8173], ["Si", 0.6408, 0.0689, 0.7807], ["O", 0.4818, 0.3312, 0.9173], ["N", 0.2888, 0.0676, 0.7645], ["O", 0.4594, 0.7506, 0.8763], ["O", 0.7185, 0.0951, 0.8535], ["O", 0.1379, 0.2724, 0.9651], ["O", 0.2067, 0.0999, 0.669], ["Si", 0.4944, 0.3063, 0.9514], ["N", 0.6466, 0.0435, 0.7464], ["Si", 0.1343, 0.2899, 0.7479], ["Si", 0.8878, 0.8155, 0.7822], ["Si", 0.2653, 0.8154, 0.8292], ["Si", 0.8146, 0.0866, 0.8288], ["Si", 0.3591, 0.0614, 0.795], ["O", 0.3126, 0.6825, 0.6917], ["O", 0.6696, 0.1143, 0.9059], ["N", 0.5726, 0.2359, 0.8672], ["O", 0.4407, 0.2254, 0.8081], ["La", 0.1899, 0.4414, 0.6829], ["Si", 0.6396, 0.709, 0.7425], ["O", 0.3594, 0.2013, 0.6255], ["Si", 0.7152, 0.6711, 0.8908], ["O", 0.7319, 0.3965, 0.7263], ["O", 0.85, 0.6867, 0.6256], ["N", 0.6629, 0.1781, 0.6697], ["Si", 0.6594, 0.4085, 0.8596], ["N", 0.1725, 0.8077, 0.9595], ["O", 0.8607, 0.1769, 0.961], ["O", 0.1813, 0.2973, 0.6338], ["O", 0.9708, 0.8189, 0.8577], ["O", 0.9882, 0.6323, 0.9164], ["Si", 0.2767, 0.2356, 0.6484], ["O", 0.5394, 0.5216, 0.6273], ["O", 0.325, 0.6689, 0.9617], ["O", 0.4669, 0.9426, 0.9598], ["N", 0.8858, 0.724, 0.9605], ["O", 0.291, 0.6816, 0.6355], ["Si", 0.2801, 0.0208, 0.6859], ["Si", 0.3194, 0.8049, 0.9496], ["O", 0.7973, 0.9119, 0.6833], ["O", 0.5615, 0.8905, 0.6708], ["N", 0.0185, 0.2665, 0.916], ["O", 0.4054, 0.1419, 0.7029], ["O", 0.1043, 0.6826, 0.6724], ["Si", 0.2558, 0.3586, 0.8071], ["O", 0.7013, 0.9983, 0.8035], ["O", 0.3668, 0.1641, 0.9633], ["O", 0.9483, 0.2444, 0.6847], ["Si", 0.0504, 0.6495, 0.7849], ["O", 0.5451, 0.0015, 0.6252], ["O", 0.647, 0.3384, 0.6269], ["Si", 0.1481, 0.083, 0.7624], ["La", 0.6027, 0.8875, 0.9124], ["O", 0.5271, 0.6982, 0.7654], ["La", 0.3872, 0.7802, 0.7427], ["N", 0.4227, 0.4701, 0.7998], ["O", 0.8132, 0.8086, 0.9124], ["O", 0.9754, 0.5297, 0.9642], ["O", 0.5987, 0.7879, 0.7177], ["Si", 0.2734, 0.7544, 0.665], ["O", 0.7988, 0.8157, 0.7536], ["N", 0.662, 0.4636, 0.6764], ["O", 0.1621, 0.8918, 0.7058], ["Si", 0.8412, 0.2386, 0.6607], ["Si", 0.3032, 0.7082, 0.8855], ["La", 0.9812, 0.6103, 0.8666], ["Si", 0.8549, 0.8411, 0.8424], ["O", 0.2434, 0.7844, 0.8641], ["N", 0.1709, 0.5427, 0.8888], ["O", 0.1781, 0.6892, 0.764], ["O", 0.3411, 0.8025, 0.9154], ["O", 0.227, 0.2651, 0.8348], ["N", 0.9392, 0.4711, 0.7895], ["Si", 0.5327, 0.0127, 0.6586], ["Si", 0.7013, 0.3504, 0.6583], ["O", 0.7092, 0.7628, 0.8639], ["O", 0.9031, 0.6485, 0.7097], ["O", 0.5661, 0.613, 0.9087], ["N", 0.7413, 0.5405, 0.8828], ["O", 0.2231, 0.4278, 0.7295], ["Si", 0.6349, 0.808, 0.6834], ["Si", 0.0009, 0.181, 0.9466], ["O", 0.8608, 0.1833, 0.6306], ["O", 0.019, 0.9756, 0.7825], ["O", 0.563, 0.6481, 0.6729], ["O", 0.9696, 0.8246, 0.6699], ["La", 0.3259, 0.1523, 0.8567], ["N", 0.7874, 0.7707, 0.8109], ["Si", 0.5168, 0.3972, 0.8076], ["O", 0.6429, 0.579, 0.7273], ["La", 0.5361, 0.7067, 0.8189], ["O", 0.9661, 0.0113, 0.9502], ["O", 0.7032, 0.8321, 0.9594], ["O", 0.9689, 0.9671, 0.6256], ["La", 0.5427, 0.201, 0.7387], ["O", 0.7795, 0.4349, 0.8342], ["O", 0.5463, 0.4337, 0.8416], ["Si", 0.0094, 0.6806, 0.9484], ["Si", 0.6965, 0.196, 0.8754], ["O", 0.1643, 0.4382, 0.8035], ["O", 0.6453, 0.3217, 0.9609], ["O", 0.3063, 0.4199, 0.9131], ["Si", 0.7386, 0.5248, 0.7101], ["O", 0.3797, 0.3763, 0.6687], ["N", 0.286, 0.9749, 0.8248], ["O", 0.8894, 0.0059, 0.8417], ["O", 0.6587, 0.4422, 0.7889], ["La", 0.8408, 0.3531, 0.9282], ["Si", 0.9799, 0.8342, 0.6365], ["Si", 0.845, 0.8393, 0.946], ["O", 0.8709, 0.4022, 0.6578], ["N", 0.3563, 0.937, 0.6676], ["La", 0.8463, 0.0534, 0.721], ["O", 0.1286, 0.849, 0.6263], ["Si", 0.7707, 0.3968, 0.8004], ["Si", 0.461, 0.4681, 0.9248], ["N", 0.4885, 0.4572, 0.9597], ["Si", 0.5441, 0.5032, 0.6603], ["O", 0.4735, 0.015, 0.7851], ["O", 0.198, 0.2543, 0.778], ["N", 0.0897, 0.1333, 0.7341]]}, "definitions": "The barrier for holes is the channel's valence edge less the insulator's, and that for electrons is the insulator's conduction edge less the channel's. By our own rule, the glass's valence edge passes over one filled level for every 20 anions, which in oxides usually puts it 0.2 to 0.7 eV under the highest, and with nitrogen can put it further. Its conduction edge passes over up to as many empty levels that are spread over fewer than ten atoms.", "run_times": ["r²SCAN and HSE06 on the channel's crystal (4 atoms): 11 s on 16 vCPUs (Intel Xeon).", "melt, quench and vibrations of the glass with PET-MAD, 6 runs (109 atoms): 843 to 1,256 s each on 4 vCPUs (Intel Xeon).", "r²SCAN relaxation of the glass in the DFT code, 6 runs (109 atoms): 175 to 300 s each on 16 vCPUs (AMD EPYC, Intel Xeon).", "levels of the glass in the DFT code, once with HSE06 and twice with dielectric-dependent PBE0, 6 runs (109 atoms): 195 to 388 s each on 16 vCPUs (AMD EPYC, Intel Xeon).", "melt and quench of the insulator on the channel with PET-MAD, 10 runs (299 atoms): 938 to 2,266 s each on 16 vCPUs (AMD EPYC, Intel Xeon).", "r²SCAN relaxation of the stack in the DFT code, 10 runs (389 atoms): 418 to 1,107 s each on 16 vCPUs (AMD EPYC, Intel Xeon)."]}